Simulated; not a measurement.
{"formula": "SrCuSeF", "space_group": "P4/nmm", "property": "phonon spectrum", "method": {"name": "harmonic phonons by finite displacements in r²SCAN", "program": "The DFT code for the forces and phonopy 4.13 for the interpolation, with our own scripts for the force constants and sums", "known_error": "In our tests of r²SCAN on insulators without moments, the highest optical frequency at Γ, without any longitudinal shift, was typically 1.3% from the measured one (91 crystals) and the entropy at 298 K 1.2% (62), with nine in ten within about 6 and 4%, but one soft polar mode was 30% too low."}, "notes": ["The force constants are from frozen waves at 7 distinct wavevectors, on a superlattice that is at least 11 Å across.", "The LO–TO splitting is from Born charges and ε∞ found by perturbation theory with r²SCAN.", "The optical frequencies at Γ are without the shift of the longitudinal modes.", "The sums over the modes are given whether or not the crystal survives to each temperature, and leave out anharmonicity and thermal expansion.", "An instability between the calculated wavevectors could be missed, as could a weak one to a uniform strain.", "The Debye temperature is that of a Debye spectrum with the same mean frequency, and can lie far from the usual one, which rests on the sound waves.", "The dispersion's lines are in the reciprocal axes of the conventional cell, and run from Γ up to the wave that doubles the primitive cell. A point with * is interpolated, which is least sure for the lowest branches, and can make a real mode imaginary. At ζ = 0 the longitudinal modes have their shift for that direction.", "The remaining notes are on the crystal's structure and ground state.", "r²SCAN puts Cu's and Ag's filled d levels too high, so such a compound's gap is typically 0.6 to 1.1 eV too narrow, and can close."], "values": {"has_imaginary_modes": false, "highest_frequency_cm-1": 381, "optical_frequencies_at_gamma_cm-1": [41, 41, 72, 72, 98, 99, 113, 113, 121, 121, 140, 157, 161, 161, 192, 233, 233, 233, 296, 305, 305], "highest_longitudinal_frequency_at_gamma_cm-1": 381, "frequencies_at_zone_boundary_cm-1": {"Z": [25, 25, 44, 44, 62, 70, 70, 78, 98, 102, 102, 129, 129, 154, 160, 160, 178, 188, 232, 233, 233, 305, 305, 381], "X": [46, 46, 61, 61, 80, 80, 100, 100, 103, 103, 137, 137, 152, 152, 169, 169, 185, 185, 251, 251, 270, 270, 293, 293], "R": [47, 47, 66, 66, 80, 80, 92, 92, 99, 99, 138, 138, 152, 152, 177, 177, 180, 180, 251, 251, 270, 270, 294, 294], "M": [52, 52, 74, 74, 80, 80, 111, 111, 122, 122, 160, 160, 164, 164, 168, 168, 183, 183, 206, 206, 246, 246, 333, 333], "A": [53, 53, 74, 74, 80, 80, 109, 109, 120, 120, 158, 158, 169, 169, 173, 173, 177, 177, 206, 206, 246, 246, 332, 332]}, "dispersion_cm-1": {"(ζ, 0, 0)": {"ζ = 0": [0, 0, 0, 41, 41, 72, 72, 98, 99, 113, 113, 121, 140, 150, 157, 161, 161, 192, 233, 233, 277, 296, 305, 305], "ζ = 1/8*": [21, 25, 43, 44, 51, 74, 74, 92, 96, 112, 123, 127, 140, 150, 159, 162, 166, 185, 234, 236, 280, 287, 303, 305], "ζ = 1/4*": [36, 47, 50, 62, 65, 81, 83, 93, 94, 109, 126, 142, 148, 151, 154, 172, 174, 176, 237, 243, 273, 285, 296, 303], "ζ = 3/8*": [43, 48, 61, 62, 73, 85, 88, 91, 105, 113, 131, 146, 147, 147, 166, 171, 178, 184, 243, 256, 261, 284, 289, 298], "ζ = 1/2": [46, 46, 61, 61, 80, 80, 100, 100, 103, 103, 137, 137, 152, 152, 169, 169, 185, 185, 251, 251, 270, 270, 293, 293]}, "(ζ, ζ, 0)": {"ζ = 0": [0, 0, 0, 41, 41, 72, 72, 98, 99, 113, 113, 121, 140, 150, 157, 161, 161, 192, 233, 233, 277, 296, 305, 305], "ζ = 1/8*": [32, 39, 50, 53, 54, 77, 78, 87, 93, 122, 126, 130, 139, 149, 164, 165, 166, 181, 229, 236, 282, 287, 294, 311], "ζ = 1/4*": [49, 51, 63, 69, 70, 81, 86, 94, 109, 130, 143, 145, 147, 150, 170, 171, 172, 176, 221, 241, 263, 266, 307, 320], "ζ = 3/8*": [49, 51, 73, 74, 78, 81, 97, 112, 113, 126, 156, 157, 159, 167, 171, 171, 172, 179, 211, 225, 245, 254, 325, 329], "ζ = 1/2": [52, 52, 74, 74, 80, 80, 111, 111, 122, 122, 160, 160, 164, 164, 168, 168, 183, 183, 206, 206, 246, 246, 333, 333]}, "(0, 0, ζ)": {"ζ = 0": [0, 0, 0, 41, 41, 72, 72, 98, 107, 113, 113, 121, 121, 157, 161, 161, 167, 192, 233, 233, 233, 305, 305, 381], "ζ = 1/8*": [10, 10, 18, 41, 41, 72, 72, 98, 104, 110, 110, 123, 123, 156, 161, 161, 169, 191, 233, 233, 233, 305, 305, 381], "ζ = 1/4*": [18, 18, 36, 42, 42, 71, 71, 97, 98, 107, 107, 126, 126, 155, 160, 160, 173, 190, 233, 233, 233, 305, 305, 381], "ζ = 3/8*": [23, 23, 43, 43, 52, 70, 70, 86, 98, 103, 103, 128, 128, 154, 160, 160, 176, 189, 232, 233, 233, 305, 305, 381], "ζ = 1/2": [25, 25, 44, 44, 62, 70, 70, 78, 98, 102, 102, 129, 129, 154, 160, 160, 178, 188, 232, 233, 233, 305, 305, 381]}}, "density_of_states": {"bin_width_cm-1": 20, "percent_of_modes": [0, 1, 10, 10, 10, 8, 5, 12, 15, 3, 1, 4, 6, 3, 3, 4, 2, 0, 0]}, "mean_frequency_cm-1": 153, "mean_frequency_by_element_cm-1": {"Sr": 131, "Cu": 85, "Se": 139, "F": 259}, "debye_temperature_of_the_mean_frequency_K": 294, "widest_gap_cm-1": 14, "branch_groups": [{"branches": 18, "range_cm-1": [0, 192], "kinetic_energy_percent": {"Cu": 33, "Se": 33, "Sr": 31}}, {"branches": 6, "range_cm-1": [206, 381], "kinetic_energy_percent": {"F": 93}}], "zero_point_energy_meV_per_atom": 28.5, "vibrational_free_energy_meV_per_atom": {"50 K": 28, "100 K": 23, "200 K": 0, "298 K": -33, "600 K": -178, "1000 K": -430}, "vibrational_entropy_J_per_K_mol_atoms": {"50 K": 5.2, "100 K": 14.1, "200 K": 27.8, "298 K": 37.0, "600 K": 53.9, "1000 K": 66.5}, "isochoric_heat_capacity_J_per_K_mol_atoms": {"50 K": 9.0, "100 K": 16.8, "200 K": 22.1, "298 K": 23.6, "600 K": 24.6, "1000 K": 24.8}, "isochoric_specific_heat_at_298_K_J_per_g_K": 0.379, "mean_on_site_force_constant_N_per_m": {"Sr": 103, "Cu": 32, "Se": 100, "F": 78}, "rms_displacement_along_one_axis_at_298_K_Å": {"Sr": 0.093, "Cu": 0.162, "Se": 0.104, "F": 0.101}, "rms_displacement_along_one_axis_at_0_K_Å": {"Sr": 0.042, "Cu": 0.061, "Se": 0.044, "F": 0.062}, "rms_displacement_by_axis_at_298_K_Å": {"Sr": {"c": 0.099, "perpendicular to c": 0.09}, "Cu": {"c": 0.133, "perpendicular to c": 0.175}, "Se": {"c": 0.112, "perpendicular to c": 0.1}, "F": {"c": 0.107, "perpendicular to c": 0.099}}}, "structure": {"origin_choice": 2, "cell": {"a": 4.05, "c": 8.846}, "sites": [["Sr", "2c", 0.25, 0.25, 0.3392], ["Cu", "2a", 0.75, 0.25, 0], ["Se", "2c", 0.25, 0.25, 0.8318], ["F", "2b", 0.75, 0.25, 0.5]], "relaxed_in": "r²SCAN", "starting_structure": "a calculated one from the Materials Project"}, "ground_state": {"method": "r²SCAN", "program": "dft", "energy_above_hull_meV_per_atom": 0, "magnetic_order": "none"}, "notes_on_the_results": {"notes": ["The zone's boundary is listed only where a wave doubles the cell. The softest mode there has 42% of its kinetic energy on Cu, 27% on Sr and 26% on Se, and moves the atoms mostly perpendicular to c. Cu moves furthest."]}, "run_times": {"this_property": ["r²SCAN single point, 9 runs (8 atoms, 144 k-points): 11 to 28 s each on 4 vCPUs (AMD EPYC), summing to 3.7 min.", "r²SCAN single point, 22 runs: from 12 s (16 atoms, 72 k-points) to 50 s (32 atoms, 36 k-points) on 16 vCPUs (AMD EPYC), summing to 8.8 min.", "r²SCAN DFPT permittivity and Born charges with their ground state (8 atoms, 100 k-points, further k-points of its own for the field's response): 79 s on 4 vCPUs (AMD EPYC).", "phonopy, phonon spectrum and thermal properties from given force constants (8 atoms): 1 s on 4 vCPUs (AMD EPYC).", "phonopy, phonon density of states from given force constants (8 atoms): 1 s on 4 vCPUs (AMD EPYC).", "phonopy, phonon dispersion from given force constants (8 atoms): 1 s on 4 vCPUs (AMD EPYC).", "Together these used 2.7 vCPU-hours."]}}